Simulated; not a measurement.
{"formula": "Ba2HCl3", "space_group": "Ibam", "property": "refractive index and optical absorption", "method": {"name": "r²SCAN+rVV10 by independent particles, moved to HSE06's gap, without excitons, local fields, phonons or spin–orbit coupling", "program": "dft", "known_error": "In our tests on 54 crystals with direct gaps over 1.2 eV, it missed the refractive index measured below the gap by 3% on average, while Abbe numbers were about a quarter too high, and absorption near the edge was often only half the measured."}, "notes": ["The onsets rest on HSE06's gap, which is too narrow in such halides, and leave out excitons, which lower a real edge and so take back part of that error. In our tests on five, that gap lay from 1.5 eV under the measured edge of absorption to 0.3 above it.", "The remaining notes are on the crystal's structure and ground state.", "The gap of a halide in r²SCAN+rVV10 is typically 25 to 35% too narrow, by our tests."], "values": {"refractive_index_at_long_wavelengths": 1.79, "electronic_permittivity": 3.22, "refractive_index_at_589_nm": 1.82, "refractive_index_at_589_nm_by_polarisation": {"along a": 1.82, "along b": 1.83, "along c": 1.82}, "birefringence_at_long_wavelengths": 0.012, "birefringence_at_589_nm": 0.014, "abbe_number": 37, "onset_of_direct_absorption_at_1_per_μm_eV": 5.46, "onset_above_band_gap_eV": 0.23, "onset_of_direct_absorption_at_10_per_μm_eV": 5.74, "direct_absorption_at_589_nm_per_μm": 0, "efficiency_of_an_ideal_solar_cell_0.5_μm_thick_by_direct_absorption_percent": 0.0}, "structure": {"cell": {"a": 6.624, "b": 15.077, "c": 6.449}, "sites": [["Ba", "8j", 0.2166, 0.1138, 0], ["H", "4a", 0, 0, 0.25], ["Cl", "4b", 0.5, 0, 0.25], ["Cl", "8j", 0.2354, 0.8205, 0]], "relaxed_in": "r²SCAN+rVV10", "starting_structure": "a calculated one from the Alexandria database"}, "ground_state": {"method": "r²SCAN+rVV10", "program": "dft", "energy_above_hull_meV_per_atom": 58, "magnetic_order": "none"}, "notes_on_the_results": {"notes": ["Every transition is moved up by 0.78 eV, which makes the least direct gap 5.42 eV, as in HSE06. The band gap in HSE06 is 5.23 eV, and without phonons nothing is absorbed between the two.", "The transition across r²SCAN+rVV10's least direct gap, at Γ, is forbidden or nearly so: its Kane energy 2|p|²/m is under 0.01 eV. The first transition at that point whose mean Kane energy is 1 eV or more lies 0.55 eV higher.", "Some polarisation reaches 1 per μm at 5.43 eV, and at 5.74 eV all of them do, a spread of 0.31 eV. By axis, it is first reached at 5.74 eV along a, 5.43 eV along b and 5.51 eV along c.", "Up to 12 eV, the mean ε₂, smoothed by 0.1 eV, has peaks of 2.5 at 6.0 eV and 5.6 at 8.7 eV."]}, "run_times": {"this_property": ["HSE06 single point with band energies (12 atoms, 16 k-points, bands at 6 k-points): 20 s on 16 vCPUs (Intel Xeon).", "r²SCAN+rVV10 single point with independent-particle optics (12 atoms, 72 k-points, 36-point k-mesh for the optics, 120 bands, k·p interpolation between the k-points): 75 s on 4 vCPUs (Intel Xeon).", "r²SCAN+rVV10 single point with independent-particle optics (12 atoms, 72 k-points, 1 k-point for the optics, 53 empty bands): 55 s on 4 vCPUs (Intel Xeon).", "Together these used 14 vCPU-minutes."]}}